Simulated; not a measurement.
{"material": "amorphous SiO₂/largely crystalline HfO₂ with an oxide layer of 75% P and 25% Pa", "family": "dipole layers between amorphous silica and largely crystalline hafnia", "design": {"dopant": "P", "codopant": "Pa", "share": 25}, "added_cations_1e14_per_cm2": {"P": 5.44, "Pa": 1.81}, "method": "Learned potentials made this structure. NEP89 quenched the two films, and PET-MAD relaxed them, and then, with every mass set to 25 u, melted the middle of the stack at 5000 K, held it at 3200 K for 4.5 ps, cooled it to 1400 K in 9 ps and then to 100 K, and relaxed it. r²SCAN at 500 eV (PAW, Γ point, dipole correction) then relaxed it for up to 12 steps, towards 0.12 eV/Å. Atoms tagged 0 stayed where the potentials put them, and those tagged 2 moved as one body. The undoped stacks' and crystalline oxides' values were calculated beforehand in the DFT code, with the same PAW files. A threshold shift is the vacuum step of a blank, which is the same stack with a layer of HfO₂, less this stack's. In trials with P alone, no chain of bonds joined the silica to the hafnia in 3 of 16 cells. The shift of such a cell is that of two separate faces with the oxide between them, and not of a bonded gate stack.", "check_against_measurements": "This method missed its check: for six elements, differences between mean shifts were 0.32 V off, where 0.25 was allowed and predicting no change gives 0.44. That supports a large change's direction, and not its size. The other quantities are unchecked. No measured shift was compared for P. No measured shift was compared for Pa.", "limits": "There is no silicon channel, gate metal or fixed charge, and the layer was put at the interface by hand. The potentials have no explicit long-range electrostatics. PET-MAD's energies favour large dipoles more than r²SCAN's do, so it probably exaggerates differences between layers. The slab's free faces can set its gap. The melt's height is fixed by an assumed volume for each oxide, which the added thickness mostly repeats.", "note": "This is one small glass. Its step scatters from glass to glass by 0.6 to 1.2 V, depending on the layer, so only the mean of many is a prediction. A state's shares are as the DFT code divides it among the atoms, and another division would give other shares.", "zero_of_the_shifts": "The blank only adds HfO₂ to HfO₂, which should shift nothing, yet its vacuum step lies 0.26 ± 0.05 V from that of the stack with no layer, for an unknown cause. So the zero of these shifts is unsure by about that much, and those from the blank were mostly more negative than the measured ones.", "threshold_shift_of_all_cells_V": {"mean": -0.594, "standard_error": 0.094, "cells": 126, "mean_from_the_stack_with_no_layer": -0.326}, "r2SCAN": {"vacuum_step_hafnia_less_silica_eV": -1.334, "slab_gap_eV": 2.06, "highest_filled_state_shares": {"O": 0.94, "Si": 0.06, "Hf": 0.0, "P": 0.0, "Pa": 0.0}, "lowest_empty_state_shares": {"O": 0.08, "Si": 0.0, "Hf": 0.0, "P": 0.0, "Pa": 0.91}, "threshold_shift_V": -0.562, "largest_force_left_eV_per_angstrom": 0.11, "dopants": {"P": {"effective_coordination_number": 3.89, "oxygen_bond_angstrom": 1.536, "share_of_its_oxygens_on_Si": 0.23, "share_of_its_oxygens_on_Hf": 0.45}, "Pa": {"effective_coordination_number": 4.74, "oxygen_bond_angstrom": 2.158, "share_of_its_oxygens_on_Si": 0.36, "share_of_its_oxygens_on_Hf": 0.36}}, "Si_O_Si_bridges": 44, "oxygens_on_one_Si": 9, "O_O_bonds": 0}, "structure_from_the_learned_potentials": {"cell_angstrom": [10.5, 10.5, 30.0], "elements": "O O O O Si Si O Si Si Si Si O O Si O O O O Si O O O Si O O O Si Si O Si Si Si Si O O O O Si O O O Si O Si O O O O Si O O O O O O Si Si O Si O O O O O Si O O O O Si O O Hf O O O O O O O O O O O O O O Hf O Hf O Hf O O Hf O O O O O Hf Hf O Hf O O O O O Hf O Hf Hf Hf O Hf O Hf O Hf O O O O O O Hf Hf Hf O Hf O O O Hf Hf Hf O O O O Hf Hf O O O O P P Pa P O O O P O O O Pa O O P O O O O O O O P O O", "tags": "1110011010111111010010010010010001010111011110111000001101001110101001011121111211222112221122121211212122222221122212121212111222121121211211121111111111111111111111111111", "positions_angstrom": [[5.612, 4.084, 12.166], [8.913, 5.242, 16.514], [2.049, 6.39, 12.713], [1.158, 9.436, 7.206], [10.282, 9.322, 8.012], [6.34, 5.525, 12.453], [0.386, 4.856, 13.918], [3.871, 9.848, 6.52], [5.8, 2.664, 12.949], [7.702, 5.45, 6.472], [3.754, 0.229, 9.452], [3.834, 6.744, 10.674], [1.139, 6.51, 10.298], [7.656, 0.435, 12.513], [5.618, 3.12, 14.519], [0.937, 3.992, 10.81], [6.388, 6.367, 6.272], [0.448, 10.466, 11.929], [8.786, 3.986, 8.865], [4.925, 8.612, 6.35], [10.213, 4.784, 8.711], [4.45, 1.598, 8.842], [5.206, 7.167, 7.033], [10.338, 1.71, 10.112], [5.641, 7.363, 8.598], [8.546, 9.056, 5.432], [5.507, 7.988, 14.325], [4.771, 2.083, 7.328], [7.656, 3.997, 5.737], [1.0, 5.069, 9.59], [1.164, 9.407, 5.594], [3.706, 4.853, 7.928], [9.131, 0.048, 5.835], [4.846, 4.944, 9.1], [3.899, 6.18, 6.993], [8.725, 3.642, 10.45], [9.299, 10.493, 7.465], [10.164, 3.018, 11.04], [3.459, 10.127, 17.476], [9.432, 8.304, 15.227], [9.624, 7.906, 7.552], [10.003, 0.222, 10.65], [2.124, 8.607, 11.304], [0.228, 3.159, 14.072], [4.589, 10.057, 10.68], [0.422, 7.996, 5.186], [2.302, 0.474, 10.156], [6.391, 6.197, 10.958], [5.208, 6.357, 9.841], [3.931, 3.467, 7.097], [6.352, 2.299, 7.196], [4.395, 0.877, 6.285], [0.125, 0.099, 5.129], [2.744, 9.601, 5.335], [8.476, 0.299, 11.147], [1.999, 10.187, 11.576], [9.46, 7.758, 5.916], [6.338, 10.102, 12.41], [7.792, 2.586, 6.543], [8.871, 6.288, 5.696], [4.617, 9.067, 13.589], [7.624, 5.079, 13.399], [8.596, 10.162, 13.662], [8.246, 1.367, 5.553], [4.66, 10.354, 12.379], [8.867, 2.793, 7.754], [3.017, 0.072, 12.704], [2.251, 5.004, 8.627], [7.91, 5.144, 8.077], [2.343, 7.068, 11.21], [3.472, 9.816, 8.108], [10.294, 9.53, 9.6], [9.388, 1.472, 17.054], [0.084, 9.686, 19.937], [1.433, 9.502, 24.869], [5.831, 6.8, 17.957], [8.256, 7.648, 19.182], [0.994, 4.435, 20.081], [3.388, 4.288, 19.232], [6.676, 6.004, 24.871], [0.24, 2.174, 20.403], [0.573, 6.964, 20.101], [1.748, 7.752, 23.052], [9.491, 9.507, 24.819], [9.487, 6.012, 24.826], [5.277, 9.552, 20.262], [5.544, 2.055, 20.474], [5.528, 0.755, 24.44], [4.278, 4.262, 22.859], [8.12, 6.008, 23.349], [4.41, 2.072, 17.961], [4.237, 7.913, 20.702], [4.278, 0.755, 22.854], [7.004, 4.257, 23.056], [7.145, 6.067, 19.419], [7.002, 0.756, 23.055], [3.138, 6.007, 21.118], [4.234, 6.014, 24.817], [8.352, 1.215, 18.833], [2.137, 3.056, 17.312], [5.532, 4.256, 24.443], [4.132, 0.581, 20.783], [7.002, 7.756, 23.058], [4.66, 4.261, 20.701], [1.751, 0.755, 23.052], [9.53, 0.756, 22.865], [9.49, 2.506, 24.82], [6.677, 9.506, 24.871], [1.748, 4.258, 23.046], [2.866, 9.504, 23.336], [4.235, 9.507, 24.809], [1.98, 2.727, 19.447], [1.64, 9.662, 18.546], [0.285, 0.754, 24.446], [9.529, 4.258, 22.866], [5.528, 7.755, 24.444], [1.684, 2.682, 14.538], [0.286, 4.255, 24.447], [0.624, 5.579, 17.665], [0.283, 7.753, 24.45], [8.351, 9.585, 21.286], [1.432, 6.001, 24.87], [2.991, 9.426, 21.346], [1.433, 2.508, 24.863], [5.616, 6.222, 20.697], [8.366, 2.564, 21.215], [6.459, 2.125, 18.711], [2.868, 6.006, 23.338], [8.118, 9.506, 23.348], [4.235, 2.507, 24.808], [9.674, 4.087, 20.807], [6.676, 2.506, 24.867], [9.513, 2.748, 15.101], [7.428, 2.76, 16.863], [8.12, 2.506, 23.346], [9.505, 7.934, 20.64], [2.867, 2.507, 23.333], [2.877, 7.954, 19.159], [3.14, 2.62, 21.192], [9.53, 7.753, 22.865], [8.456, 5.888, 21.192], [2.078, 6.033, 19.214], [9.331, 0.736, 20.64], [4.277, 7.754, 22.856], [5.538, 5.087, 16.162], [6.291, 4.115, 19.25], [1.063, 9.579, 14.666], [0.566, 8.48, 15.476], [4.897, 6.343, 16.84], [7.494, 4.046, 15.276], [4.473, 0.695, 17.134], [10.14, 2.724, 12.621], [5.929, 0.365, 17.455], [10.137, 3.28, 17.637], [1.564, 5.857, 14.069], [5.662, 6.648, 13.421], [0.842, 8.421, 16.964], [4.139, 1.206, 15.705], [3.351, 3.271, 15.834], [8.96, 4.893, 18.955], [0.484, 0.583, 17.592], [9.846, 4.783, 17.66], [8.386, 10.402, 16.091], [3.493, 5.993, 17.278], [7.332, 2.0, 12.932], [4.854, 7.491, 15.754], [2.735, 5.215, 14.754], [4.802, 1.548, 12.489], [0.982, 7.015, 14.918], [8.326, 9.395, 14.976], [7.024, 8.584, 14.84], [2.512, 0.741, 19.534]]}, "structure_after_r2SCAN": {"cell_angstrom": [10.5, 10.5, 30.0], "elements": "O O O O Si Si O Si Si Si Si O O Si O O O O Si O O O Si O O O Si Si O Si Si Si Si O O O O Si O O O Si O Si O O O O Si O O O O O O Si Si O Si O O O O O Si O O O O Si O O Hf O O O O O O O O O O O O O O Hf O Hf O Hf O O Hf O O O O O Hf Hf O Hf O O O O O Hf O Hf Hf Hf O Hf O Hf O Hf O O O O O O Hf Hf Hf O Hf O O O Hf Hf Hf O O O O Hf Hf O O O O P P Pa P O O O P O O O Pa O O P O O O O O O O P O O", "tags": "1110011010111111010010010010010001010111011110111000001101001110101001011121111211222112221122121211212122222221122212121212111222121121211211121111111111111111111111111111", "positions_angstrom": [[5.697, 4.129, 12.004], [8.922, 5.265, 16.304], [2.031, 6.399, 12.641], [1.158, 9.436, 7.206], [10.282, 9.322, 8.012], [6.446, 5.546, 12.322], [0.416, 4.849, 13.848], [3.871, 9.848, 6.52], [5.826, 2.71, 12.794], [7.702, 5.45, 6.472], [3.772, 0.226, 9.435], [3.866, 6.752, 10.679], [1.166, 6.601, 10.22], [7.734, 0.531, 12.455], [5.576, 3.2, 14.349], [0.933, 4.095, 10.831], [6.388, 6.367, 6.272], [0.499, 10.531, 11.912], [8.786, 3.986, 8.865], [4.925, 8.612, 6.35], [10.208, 4.798, 8.718], [4.45, 1.598, 8.842], [5.206, 7.167, 7.033], [10.453, 1.768, 10.05], [5.641, 7.363, 8.598], [8.546, 9.056, 5.432], [5.594, 8.013, 14.161], [4.771, 2.083, 7.328], [7.656, 3.997, 5.737], [0.998, 5.131, 9.575], [1.164, 9.407, 5.594], [3.706, 4.853, 7.928], [9.131, 0.048, 5.835], [4.847, 4.945, 9.098], [3.899, 6.18, 6.993], [8.738, 3.626, 10.445], [9.299, 10.493, 7.465], [10.21, 3.05, 11.0], [3.514, 10.276, 17.375], [9.501, 8.365, 15.105], [9.624, 7.906, 7.552], [10.088, 0.29, 10.611], [2.178, 8.648, 11.349], [0.288, 3.158, 13.998], [4.648, 10.018, 10.609], [0.422, 7.996, 5.186], [2.348, 0.486, 10.166], [6.475, 6.244, 10.856], [5.218, 6.363, 9.82], [3.931, 3.467, 7.097], [6.352, 2.299, 7.196], [4.395, 0.877, 6.285], [0.125, 0.099, 5.129], [2.744, 9.601, 5.335], [8.554, 0.437, 11.089], [2.054, 10.23, 11.605], [9.46, 7.758, 5.916], [6.424, 10.19, 12.354], [7.792, 2.586, 6.543], [8.871, 6.288, 5.696], [4.694, 9.033, 13.37], [7.739, 5.071, 13.241], [8.677, 10.235, 13.58], [8.246, 1.367, 5.553], [4.738, 10.382, 12.261], [8.867, 2.793, 7.754], [3.119, 0.157, 12.677], [2.251, 5.004, 8.627], [7.91, 5.144, 8.077], [2.366, 7.114, 11.17], [3.472, 9.816, 8.108], [10.325, 9.557, 9.596], [9.397, 1.564, 16.894], [0.062, 9.894, 19.774], [1.37, 9.701, 24.674], [5.895, 6.897, 17.714], [8.218, 7.838, 18.99], [0.934, 4.649, 19.913], [3.336, 4.446, 19.052], [6.612, 6.202, 24.677], [0.205, 2.377, 20.302], [0.547, 7.212, 19.85], [1.684, 7.95, 22.858], [9.427, 9.705, 24.625], [9.424, 6.21, 24.632], [5.242, 9.739, 20.137], [5.475, 2.233, 20.282], [5.465, 0.953, 24.246], [4.214, 4.46, 22.664], [8.056, 6.206, 23.155], [4.504, 2.257, 17.662], [4.206, 8.102, 20.529], [4.214, 0.953, 22.659], [6.94, 4.455, 22.862], [7.126, 6.246, 19.248], [6.939, 0.954, 22.861], [3.082, 6.191, 20.921], [4.17, 6.213, 24.622], [8.363, 1.384, 18.675], [2.166, 3.136, 17.138], [5.468, 4.454, 24.249], [4.072, 0.762, 20.602], [6.938, 7.954, 22.864], [4.598, 4.456, 20.512], [1.687, 0.953, 22.857], [9.466, 0.954, 22.671], [9.426, 2.704, 24.626], [6.613, 9.704, 24.677], [1.685, 4.456, 22.852], [2.802, 9.702, 23.141], [4.171, 9.705, 24.614], [1.899, 2.925, 19.285], [1.649, 9.814, 18.415], [0.222, 0.952, 24.252], [9.466, 4.456, 22.672], [5.464, 7.954, 24.25], [1.752, 2.692, 14.441], [0.222, 4.453, 24.253], [0.601, 5.697, 17.477], [0.22, 7.951, 24.256], [8.304, 9.779, 21.093], [1.368, 6.199, 24.676], [2.909, 9.618, 21.134], [1.369, 2.706, 24.668], [5.563, 6.417, 20.487], [8.285, 2.756, 21.002], [6.486, 2.304, 18.597], [2.805, 6.204, 23.144], [8.054, 9.704, 23.153], [4.172, 2.705, 24.613], [9.62, 4.266, 20.633], [6.613, 2.704, 24.673], [9.564, 2.777, 15.027], [7.423, 2.864, 16.688], [8.056, 2.704, 23.152], [9.464, 8.14, 20.442], [2.804, 2.706, 23.139], [2.898, 8.109, 18.958], [3.076, 2.812, 21.008], [9.467, 7.951, 22.671], [8.417, 6.084, 20.998], [2.038, 6.224, 19.022], [9.311, 0.915, 20.479], [4.214, 7.952, 22.661], [5.561, 5.134, 15.988], [6.27, 4.294, 19.087], [1.19, 9.513, 14.457], [0.645, 8.501, 15.344], [4.926, 6.41, 16.646], [7.502, 4.078, 15.104], [4.565, 0.782, 16.98], [10.188, 2.696, 12.568], [5.986, 0.461, 17.415], [10.148, 3.382, 17.558], [1.589, 5.858, 13.996], [5.796, 6.636, 13.335], [0.909, 8.524, 16.831], [4.274, 1.213, 15.521], [3.438, 3.292, 15.706], [8.927, 5.058, 18.759], [0.488, 0.676, 17.385], [9.839, 4.883, 17.493], [8.403, 10.443, 15.998], [3.533, 6.089, 17.113], [7.377, 2.084, 12.921], [4.869, 7.542, 15.552], [2.778, 5.205, 14.641], [4.884, 1.602, 12.238], [1.005, 6.988, 14.874], [8.387, 9.445, 14.875], [7.091, 8.622, 14.708], [2.48, 0.962, 19.319]]}, "run_times": ["melt and quench of 2 cells with the learned potential PET-MAD, 64 runs (172 atoms): 2,131 to 17,304 s each on 4 vCPUs (AMD EPYC, Intel Xeon).", "r²SCAN relaxation, 128 runs (172 atoms): 285 to 2,963 s each on 16 vCPUs (AMD EPYC, Intel Xeon).", "HSE06 single point, 4 runs (172 atoms): 396 to 627 s each on 16 vCPUs (AMD EPYC)."]}